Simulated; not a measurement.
{"formula": "EuGa2As2O7", "space_group": "R32", "property": "refractive index and optical absorption", "method": {"name": "r²SCAN by independent particles, moved to HSE06's gap, without excitons, local fields, phonons or spin–orbit coupling", "program": "dft", "known_error": "We have no test on magnets, and in our tests on 54 other crystals with direct gaps over 1.2 eV, it missed the refractive index measured below the gap by 3% on average."}, "notes": ["The onsets share the error of HSE06's gap. In our tests on three rock-salt chalcogenides of divalent europium, HSE06's gap was 1 to 1.5 eV narrower than the measured one, and we have no test on its other compounds.", "Coordinates of k are in the reciprocal axes of the conventional cell.", "The remaining notes are on the crystal's structure and ground state.", "r²SCAN can make the volume of a compound of divalent Eu 5% too small.", "r²SCAN puts europium's filled 4f states too high, so the real gap may be much wider than r²SCAN's.", "r²SCAN can choose the wrong magnetic order, or give one to a crystal that really has none."], "caution": "Some of these results are doubtful; see the notes after them.", "structure": {"cell": {"a": 5.255, "c": 24.206}, "sites": [["Eu", "3a", 0, 0, 0], ["Ga", "6c", 0, 0, 0.4271], ["As", "6c", 0, 0, 0.231], ["O", "3b", 0, 0, 0.5], ["O", "18f", 0.0212, 0.3989, 0.9356]], "relaxed_in": "r²SCAN", "starting_structure": "a calculated one from the Alexandria database"}, "values": {"refractive_index_at_long_wavelengths": 1.77, "electronic_permittivity": 3.13, "refractive_index_at_589_nm": 1.82, "refractive_index_at_589_nm_by_polarisation": {"across c": 1.84, "along c": 1.79}, "birefringence_at_long_wavelengths": 0.051, "birefringence_at_589_nm": 0.045, "abbe_number": null, "onset_of_direct_absorption_at_1_per_μm_eV": 2.72, "onset_above_band_gap_eV": 0.01, "onset_of_direct_absorption_at_10_per_μm_eV": 5.14, "direct_absorption_at_589_nm_per_μm": 0, "efficiency_of_an_ideal_solar_cell_0.5_μm_thick_by_direct_absorption_percent": 8.2}, "ground_state": {"method": "r²SCAN", "program": "dft", "energy_above_hull_meV_per_atom": 48, "magnetic_order": "ferromagnetic", "kind_of_order_is_decided_in_this_method": false}, "notes_on_the_results": {"notes": ["Every transition is moved up by 2.05 eV, which makes the least direct gap 2.72 eV, as in HSE06. That is also its band gap, to within 0.02 eV.", "The transition across r²SCAN's least direct gap, at a point near k = (0.33, 0.35, 0.12), is weak: its Kane energy 2|p|²/m is 0.03 eV, as a mean over polarisations (0.01 across c and 0.05 along c). That is summed over the 6 transitions within about 0.03 eV of the lowest. No transition at that point up to 3.0 eV higher has a mean Kane energy of 1 eV.", "The polarisations' onsets lie close together: their spread, from where one reaches 1 per μm to where all do, is 0.01 eV.", "Up to 10 eV, the mean ε₂, smoothed by 0.1 eV, has 6 peaks, of which the lowest in energy and the most prominent are 0.65 at 3.0 eV, 2.0 at 6.9 eV, 3.4 at 7.7 eV and 2.9 at 8.4 eV.", "The mean index rises by 0.0749 from 656 to 486 nm, for an Abbe number of 11.0, which doesn't count, since the crystal absorbs at or near those wavelengths.", "Sunlight (AM1.5G) offers 3.9 mA/cm² above the band gap of 2.71 eV, of which a film 500 nm thick on a mirror, with no reflection at its front, absorbs 3.7. With only the radiative loss of a perfect absorber with that gap, a film's efficiency would be 8.2%. That is as uncertain as the absorption near the edge.", "The shift exceeds the gap that it corrects, so the strength of the absorption near the edge is uncertain. Where that absorption is strong, the index is uncertain too, even at long wavelengths. In a magnet one shift for all transitions is crude, and those within an ion's own shell, which colour many such crystals, are missing. r²SCAN misplaces the f levels of Eu, so the transitions from or to them are unreliable.", "The remaining notes are on the crystal's structure and ground state.", "The magnetic order is undecided, since the lowest states are too close to rank with confidence."]}, "run_times": {"this_property": ["HSE06 single point with band energies (12 atoms, 32 k-points, bands at 2 k-points, spin-polarised): 40 s on 16 vCPUs (AMD EPYC).", "r²SCAN single point with independent-particle optics (12 atoms, 196 k-points, 113 bands, k·p interpolation between the k-points, spin-polarised): 92 s on 4 vCPUs (AMD EPYC).", "r²SCAN single point with independent-particle optics (12 atoms, 196 k-points, 1 k-point for the optics, 29 empty bands, spin-polarised): 74 s on 4 vCPUs (AMD EPYC).", "Together these used 22 vCPU-minutes."]}}